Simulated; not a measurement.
{"formula": "AgPdSbO4", "space_group": "Imma", "property": "elastic stiffness", "method": {"name": "r²SCAN, from the stresses under strains of about 1% with the atoms relaxed, at 0 K", "program": "dft", "known_error": "In our tests of r²SCAN on semiconductors and insulators without moments, the bulk modulus was typically 6% from the measured one (167 crystals), and the shear modulus 4%, mostly too high (57). The strained cells have tetrahedra with Blöchl's correction."}, "notes": ["The constants are the independent ones, in Voigt's notation, with x along a and y in the plane of a and b.", "The first three moduli are a polycrystal's, as Hill's means of Reuss's and Voigt's bounds, and they give the sound speeds and the Debye temperature. The hydrostatic bulk modulus is a single crystal's, in the limit of zero pressure. The minimum conductivity is Cahill's estimate of what vibrations alone would carry in the same solid fully disordered, at high temperature, and isn't the crystal's.", "An elastically stable crystal can still have unstable vibrations.", "The values leave out spin–orbit coupling.", "The remaining notes are on the crystal's structure and ground state.", "r²SCAN puts Cu's and Ag's filled d levels too high, so such a compound's gap is typically 0.8 to 1.5 eV too narrow, and can close."], "caution": "Some of these results are doubtful; see the notes after them.", "values": {"bulk_modulus_GPa": 120, "shear_modulus_GPa": 27.8, "young_modulus_GPa": 77.4, "poisson_ratio": 0.39, "elastically_stable": true, "elastic_constants_GPa": {"C11": 141, "C12": 55.1, "C13": 108, "C22": 271, "C23": 98.1, "C33": 197, "C44": 59.1, "C55": 6.9, "C66": 11.5}, "density_g_per_cm3": 7.0, "hydrostatic_bulk_modulus_GPa": 115, "bulk_modulus_bounds_GPa": [115, 126], "shear_modulus_bounds_GPa": [16.9, 38.7], "universal_anisotropy_index": 6.6, "bulk_over_shear_modulus": 4.34, "young_moduli_along_x_y_z_GPa": [82.7, 222, 103], "linear_compressibilities_along_x_y_z_per_TPa": [5.45, 2.23, 0.99], "longitudinal_sound_speed_km_per_s": 4.75, "transverse_sound_speed_km_per_s": 1.99, "mean_sound_speed_km_per_s": 2.25, "debye_temperature_K": 281, "minimum_lattice_thermal_conductivity_W_per_m_K": 0.85}, "structure": {"cell": {"a": 5.742, "b": 6.08, "c": 10.88}, "sites": [["Ag", "4e", 0, 0.25, 0.6733], ["Pd", "4c", 0.25, 0.25, 0.25], ["Sb", "4a", 0, 0, 0], ["O", "8h", 0, 0.037, 0.1857], ["O", "8i", 0.2264, 0.25, 0.9849]], "relaxed_in": "r²SCAN", "starting_structure": "a calculated one from the Alexandria database"}, "ground_state": {"method": "r²SCAN", "program": "dft", "energy_above_hull_meV_per_atom": 100, "magnetic_order": "none"}, "notes_on_the_results": {"notes": ["The crystal is so anisotropic that its polycrystal's shear modulus, and what follows from that, is only a rough guide."]}, "run_times": {"this_property": ["r²SCAN relaxation in a fixed cell for the elastic constants, 7 runs (14 atoms, 12×12×12 k-mesh): from 23 s (1 step) to 89 s (4 steps) on 16 vCPUs, summing to 6.7 min.", "r²SCAN single point for the elastic constants (14 atoms, 12×12×12 k-mesh): 22 s on 16 vCPUs (AMD EPYC).", "Together these used 1.9 vCPU-hours."]}}